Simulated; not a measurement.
{"material": "amorphous Co₆₃B₂₄Nb₁₃", "nominal_atomic_percent": {"B": 24.0, "Co": 63.0, "Nb": 13.0}, "how_its_cells_were_made": "The learned potential PET-OMat-S 1.0 cooled 4 melts of about 100 atoms (starting temperature 3000 to 3800 K) at 83 to 100 K/ps, with its pressure corrected to DFT's, to 45% of their starting temperature, and then to 300 K in a few ps. VASP, in r²SCAN at one k-point, with collinear spin from a ferromagnetic start, then relaxed each glass's atoms and volume at 0 K. So fast a quench leaves more disorder than a real glass has, and the composition may really crystallise or unmix.", "cell": "Number 4 of 4. One cell's values scatter about the glass's.", "atoms_in_the_cell": {"B": 24, "Co": 63, "Nb": 13}, "structure": {"method": "A learned potential's quench, relaxed in r²SCAN by VASP.", "cubic_cell_side_angstrom": 10.111, "positions_angstrom": {"B": [[4.84, 8.99, 5.46], [9.75, 6.69, 1.43], [6.21, 4.61, 4.89], [5.55, 4.27, 8.75], [3.59, 6.3, 0.83], [3.41, 4.63, 6.36], [1.37, 6.52, 7.62], [9.54, 8.24, 5.84], [9.15, 0.89, 7.86], [5.82, 1.23, 8.48], [2.74, 0.92, 6.71], [1.48, 1.77, 9.5], [8.36, 2.45, 3.1], [0.35, 9.89, 1.69], [1.09, 7.89, 6.55], [7.1, 4.21, 7.58], [0.81, 3.22, 5.74], [8.76, 6.76, 5.11], [2.72, 6.92, 2.25], [1.83, 3.85, 1.48], [0.66, 5.56, 8.87], [7.68, 2.34, 0.29], [4.13, 9.03, 8.68], [7.73, 8.09, 9.72]], "Co": [[6.3, 8.89, 8.55], [4.33, 3.95, 4.59], [5.23, 5.07, 6.88], [0.15, 3.33, 3.71], [2.66, 6.57, 6.14], [9.04, 6.32, 9.69], [4.31, 9.48, 1.96], [0.83, 9.79, 7.2], [7.54, 2.43, 8.28], [5.87, 8.87, 3.63], [7.49, 6.48, 1.37], [9.23, 4.32, 7.96], [4.89, 0.2, 9.91], [2.87, 9.14, 5.94], [2.58, 8.14, 8.03], [7.98, 4.3, 3.85], [0.6, 7.77, 9.04], [1.5, 4.53, 7.21], [9.08, 0.07, 5.8], [7.86, 0.69, 3.89], [7.51, 4.31, 9.7], [8.77, 8.85, 8.12], [0.8, 2.01, 1.36], [4.79, 7.6, 9.9], [6.59, 8.73, 1.12], [2.06, 4.75, 4.78], [9.24, 8.58, 0.74], [4.73, 7.69, 7.14], [6.34, 2.63, 4.01], [7.04, 6.67, 3.93], [8.74, 0.99, 1.48], [4.67, 0.18, 7.18], [6.16, 0.48, 5.19], [0.29, 0.13, 9.59], [4.68, 3.06, 2.31], [3.44, 5.07, 2.57], [7.53, 0.42, 9.69], [5.52, 5.23, 0.59], [9.49, 2.32, 9.45], [0.92, 7.86, 2.46], [5.63, 2.64, 9.97], [7.06, 3.46, 1.79], [1.33, 3.74, 9.57], [5.82, 5.03, 2.91], [7.25, 0.48, 7.19], [0.92, 9.16, 4.61], [3.13, 8.34, 3.71], [1.19, 5.4, 2.86], [1.24, 1.24, 5.22], [1.53, 5.97, 0.64], [2.4, 2.81, 3.28], [0.85, 2.1, 7.55], [4.89, 7.16, 2.2], [2.64, 0.38, 8.69], [7.54, 5.43, 6.06], [9.79, 4.88, 5.45], [9.22, 6.07, 3.22], [10.04, 0.99, 3.42], [0.71, 6.91, 4.77], [2.02, 0.18, 2.76], [2.79, 2.76, 5.92], [3.53, 4.13, 0.38], [9.5, 6.65, 7.12]], "Nb": [[2.4, 8.65, 0.55], [3.93, 0.96, 4.33], [6.24, 1.01, 2.01], [8.55, 2.61, 5.79], [3.49, 2.69, 8.3], [4.73, 6.61, 4.81], [5.6, 2.64, 6.47], [9.44, 4.21, 1.29], [6.8, 6.4, 8.41], [3.4, 5.76, 8.62], [7.13, 8.22, 6.06], [8.61, 8.57, 3.25], [3.21, 1.62, 1.03]]}}, "density": {"method": "The volume that VASP's r²SCAN gave after the learned potential's quench.", "known_error": "Against 31 measured amorphous metals it was 3% high on average, and its root-mean-square error in a change was 9%.", "g_per_cm3": 8.32}}